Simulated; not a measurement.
{"formula": "Nb4AlC2S", "space_group": "P-6m2", "property": "Bader charges", "method": {"name": "r²SCAN, with Bader's analysis of the density", "program": "our DFT code", "known_error": "In our tests on over 100 crystals, our DFT code's and VASP's mean charges of an element differed by 0.01 e in the median, and by about 0.3 e at most, in perchlorates, where our DFT code's match a calculation with all the electrons."}, "notes": ["Sites are numbered by element in the order of the structure's list, and are given only where an element's atoms differ by 0.05 e or more.", "A Bader charge is not an oxidation state: in a salt it's usually smaller, and in an alloy it also counts how the atoms share the space.", "Our own script averages the atoms' charges, and gives any maximum of the density on a bond between two like atoms of a non-metal or metalloid to those atoms.", "Electrons between the atoms, as in an electride, count as an atom's unless the density has a maximum there."], "structure": {"cell": {"a": 3.21, "c": 12.727}, "sites": [["Nb", "2g", 0, 0, 0.3583], ["Nb", "2h", "1/3", "2/3", 0.1741], ["Al", "1a", 0, 0, 0], ["C", "2i", "2/3", "1/3", 0.2646], ["S", "1d", "1/3", "2/3", 0.5]], "relaxed_in": "r²SCAN", "starting_structure": "a calculated one from the Open Quantum Materials Database"}, "values": {"mean_charges_e": {"Nb": 1.33, "Al": -0.31, "C": -1.88, "S": -1.25}, "charges_of_unlike_sites_e": {"Nb1": 1.55, "Nb2": 1.11}, "mean_basin_volumes_Å3": {"Nb": 13.5, "Al": 19.1, "C": 11.3, "S": 18.0}}, "ground_state": {"method": "r²SCAN", "program": "our DFT code", "energy_above_hull_meV_per_atom": 30, "magnetic_order": "none"}, "run_times": {"this_property": ["Our DFT code, r²SCAN single point with Bader charges (8 atoms, 900 k-points): 25 s on 4 vCPUs (AMD EPYC)."]}}